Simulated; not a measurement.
{"formula": "RbCoRu2O8", "space_group": "C2/m", "property": "magnetocrystalline anisotropy and orbital moments", "method": {"name": "r²SCAN with spin–orbit coupling, by second variation with a local stand-in for r²SCAN's exchange–correlation kernel in the spins' response", "program": "dft", "known_error": "On 20 ferromagnetic metals in our tests, given their measured structures and orders, it had the measured easy direction for 15 and the anisotropy constant within a factor of two for 10, but another order can reverse its sign."}, "notes": ["These values belong to the calculated collinear order, which may well not be the real one, and another order would have others.", "The finest k-mesh has 1,944 points, with 113 empty bands and a smearing of 0.1 eV.", "An element's sites are numbered as they come in the structure.", "The remaining notes are on the crystal's structure and ground state.", "r²SCAN+U can choose the wrong magnetic order, or give one to a crystal that really has none."], "caution": "The crystal's structure or ground state is in some doubt; see the notes after the results.", "structure": {"cell": {"a": 8.383, "b": 5.752, "c": 8.135, "beta": 97.41}, "sites": [["Rb", "2a", 0, 0, 0], ["Co", "2c", 0, 0, 0.5], ["Ru", "4i", 0.3896, 0, 0.6994], ["O", "4i", 0.2395, 0, 0.5284], ["O", "4i", 0.3218, 0, 0.8909], ["O", "8j", -0.0046, 0.2465, 0.317]], "relaxed_in": "r²SCAN+U (U = 2.3 eV on Co)", "starting_structure": "a calculated one from the Alexandria database"}, "values": {"anisotropy_constant_MJ_per_m3": null}, "ground_state": {"method": "r²SCAN+U", "program": "dft", "energy_above_hull_meV_per_atom": 80, "magnetic_order": "ferrimagnetic", "kind_of_order_is_decided_in_this_method": false}, "notes_on_the_results": {"notes": ["None of the figures below is given as a value, since it is an oxide or a halide that comes out as a metal, which is often false and then spoils the anisotropy.", "Spin–orbit coupling is added to the collinear state by second variation. In r²SCAN the spin moments within atomic spheres are Co 2.52, Ru −0.59, O1 −0.07, O2 −0.16, O3 −0.07 μB. This calculation leaves out the U, so its moments and gap differ from the ground state's. The magnetic atoms are taken to be those of Co and Ru.", "The easiest direction comes out as [2 0 −1]. Spins along b cost 0.100 meV per magnetic atom more, and along [0.57 0 1], the hardest, 0.110. The barrier between the first two is K = 0.247 MJ/m³, to within about 0.001 from the k-points and their smearing.", "Orbital moments within atomic spheres, in second variation, with the spins along [2 0 −1] and then along b, and positive where parallel to the atom's spin: Co 0.093 and 0.093; Ru −0.033 and −0.038; O1 0.007 and 0.006; O2 −0.001 and 0.010; O3 0.003 and −0.002 μB.", "In the calculated order, spins are opposed in all of the Co–Ru pairs at 3.45 Å and in all at 3.49 Å. The real crystal's pattern can be another.", "The remaining notes are on the crystal's structure and ground state.", "The crystal comes out as a metal with its U, which suits insulators: a U favours moments, and an order of charges or orbitals that would open a gap can be missed.", "The ground state leaves out spin–orbit coupling, which is strong on Ru, and can change or remove the moments, and with them the order and any gap."]}, "run_times": {"this_property": ["r²SCAN single point with force-theorem magnetic anisotropy, 2 runs (12 atoms, 243 k-points, spin-polarised): 1.9 min (1,944-point k-mesh for the non-self-consistent bands) and 2.4 min on 16 vCPUs.", "pymatgen, Ewald sums of magnetic dipoles: 1 s on 4 vCPUs (Intel Xeon).", "Together these used 68 vCPU-minutes."]}}